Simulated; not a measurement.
{"formula": "GaSiSe3", "space_group": "C2/m", "property": "electric field gradients and quadrupole couplings", "method": {"name": "r²SCAN+rVV10", "program": "dft", "known_error": "In our tests on 74 crystals, 83 quadrupole couplings of various elements lay typically 10% from the measured ones, and within 25% four times in five, though small ones can be far off."}, "notes": ["The gradients are for atoms at rest. Vzz is the tensor's principal value of largest size. A coupling is the size of eQVzz/h, for the isotope's tabulated quadrupole moment Q (Stone, IAEA, INDC(NDS)-0833, 2021). A site's number counts its element's sites in the structure's order.", "The remaining notes are on the crystal's structure and ground state.", "The gap in r²SCAN+rVV10 is typically 20 to 30% too narrow, by our tests."], "values": {"sites": {"Ga": {"Vzz_1e21_V_per_m2": -5.56, "asymmetry": 0.01, "Vzz_axis": "towards a neighbouring Ga", "isotope": "69Ga", "quadrupole_coupling_size_MHz": 23.0, "highest_NQR_line_MHz": 11.5}, "Si": {"Vzz_1e21_V_per_m2": -0.55, "asymmetry": 0.16}, "Se1": {"Vzz_1e21_V_per_m2": -38.3, "asymmetry": 0.48}, "Se2": {"Vzz_1e21_V_per_m2": 20.1, "asymmetry": 0.32}, "Se3": {"Vzz_1e21_V_per_m2": 20.2, "asymmetry": 0.36}}}, "structure": {"cell": {"a": 14.112, "b": 3.594, "c": 9.752, "beta": 98.57}, "sites": [["Ga", "4i", 0.0775, 0, 0.4628], ["Si", "4i", 0.4118, 0, 0.2057], ["Se", "4i", 0.1332, 0, 0.9375], ["Se", "4i", 0.3232, 0, 0.3848], ["Se", "4i", 0.4253, 0, 0.7286]], "relaxed_in": "r²SCAN+rVV10", "starting_structure": "a calculated one from the Alexandria database"}, "ground_state": {"method": "r²SCAN+rVV10", "program": "dft", "energy_above_hull_meV_per_atom": 74, "magnetic_order": "none"}, "notes_on_the_results": {"notes": ["By Löwdin's projections, Ga's p orbital along the axis of Vzz holds 0.69 electrons, and the two across it 0.56 each on average. These counts move charge from anions to cations, so they compare only between sites with like neighbours, and to about 0.03 electron. In our tests an imbalance of under 0.2 electron followed the gradient poorly."]}, "run_times": {"this_property": ["r²SCAN+rVV10 single point with electric field gradients (10 atoms, 180 k-points): 13 s on 16 vCPUs (AMD EPYC).", "r²SCAN+rVV10 single point (10 atoms, 180 k-points): 13 s on 16 vCPUs (AMD EPYC).", "Together these used 6.9 vCPU-minutes."]}}